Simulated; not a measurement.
{"formula": "Mg2TeI2", "space_group": "R-3m", "property": "Bader charges", "method": {"name": "r²SCAN+rVV10, with Bader's analysis of the density", "program": "our DFT code", "known_error": "In our tests on over 100 crystals, our DFT code's and VASP's mean charges of an element differed by 0.01 e in the median, and by about 0.3 e at most, in perchlorates, where our DFT code's match a calculation with all the electrons."}, "notes": ["A Bader charge is not an oxidation state: in a salt it's usually smaller, and in an alloy it also counts how the atoms share the space.", "Our own script averages the atoms' charges, and gives any maximum of the density on a bond between two like atoms of a non-metal or metalloid to those atoms.", "The values leave out spin–orbit coupling.", "The remaining notes are on the crystal's structure and ground state.", "The gap in r²SCAN+rVV10 is typically 20 to 30% too narrow, by our tests.", "With spin–orbit coupling a gap in r²SCAN+rVV10 is usually too narrow, so it needn't be nearer the real one than the gap without."], "values": {"mean_charges_e": {"Mg": 1.66, "Te": -1.64, "I": -0.84}, "mean_basin_volumes_Å3": {"Mg": 6.6, "Te": 44.9, "I": 48.3}}, "structure": {"cell": {"a": 4.17, "c": 30.85}, "sites": [["Mg", "6c", 0, 0, 0.3892], ["Te", "3a", 0, 0, 0], ["I", "6c", 0, 0, 0.2238]], "relaxed_in": "r²SCAN+rVV10", "starting_structure": "a calculated one, made by putting other elements into a structure from the Materials Project or the Crystallography Open Database and relaxing it with the learned potential PET-OMat"}, "ground_state": {"method": "r²SCAN+rVV10", "program": "our DFT code", "energy_above_hull_meV_per_atom": 16, "magnetic_order": "none"}, "run_times": {"this_property": ["Our DFT code, r²SCAN+rVV10 single point with Bader charges (5 atoms, 338 k-points): 16 s on 4 vCPUs (Intel Xeon)."]}}